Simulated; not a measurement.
{"formula": "C5H12ClNO", "space_group": "P2_1/c", "property": "Bader charges", "method": {"name": "r²SCAN+rVV10, with Bader's analysis of the density", "program": "our DFT code", "known_error": "In our tests on over 100 crystals, our DFT code's and VASP's mean charges of an element differed by 0.01 e in the median, and by about 0.3 e at most, in perchlorates, where our DFT code's match a calculation with all the electrons."}, "notes": ["Sites are numbered by element in the order of the structure's list, and are given only where an element's atoms differ by 0.05 e or more.", "A Bader charge is not an oxidation state: in a salt it's usually smaller, and in an alloy it also counts how the atoms share the space.", "Our own script averages the atoms' charges, and gives any maximum of the density on a bond between two like atoms of a non-metal or metalloid to those atoms.", "The remaining notes are on the crystal's structure and ground state.", "In a crystal of molecules, the gap in r²SCAN+rVV10 was typically 35 to 45% narrower than by G₀W₀ in our tests."], "values": {"mean_charges_e": {"C": 0.17, "H": 0.19, "O": -1.19, "N": -1.15, "Cl": -0.76}, "charges_of_unlike_sites_e": {"C1": 0.01, "C2": 0.0, "C3": -0.01, "C4": 0.53, "C5": 0.31, "H1": 0.03, "H2": 0.0, "H3": 0.02, "H4": 0.03, "H5": 0.02, "H6": 0.01, "H7": 0.03, "H8": 0.07, "H9": 0.48, "H10": 0.48, "H11": 0.59, "H12": 0.49}, "mean_basin_volumes_Å3": {"C": 7.7, "H": 5.1, "O": 15.7, "N": 12.0, "Cl": 32.6}}, "structure": {"cell": {"a": 9.884, "b": 8.677, "c": 7.524, "beta": 96.67}, "sites": [["C", "4e", 0.0586, 0.0488, 0.2771], ["C", "4e", 0.1444, 0.6009, 0.7905], ["C", "4e", 0.1488, 0.168, 0.3836], ["C", "4e", 0.29, 0.1249, 0.337], ["C", "4e", 0.2903, 0.5494, 0.8582], ["H", "4e", 0.0408, 0.5348, 0.1756], ["H", "4e", 0.0394, 0.085, 0.1372], ["H", "4e", 0.108, 0.6841, 0.8827], ["H", "4e", 0.1226, 0.2126, 0.8499], ["H", "4e", 0.1416, 0.6585, 0.661], ["H", "4e", 0.1473, 0.1524, 0.528], ["H", "4e", 0.2964, 0.1539, 0.1959], ["H", "4e", 0.3165, 0.5764, 0.9999], ["H", "4e", 0.3783, 0.5984, 0.625], ["H", "4e", 0.3883, 0.7438, 0.7764], ["H", "4e", 0.391, 0.1973, 0.9338], ["H", "4e", 0.4911, 0.5925, 0.8096], ["O", "4e", 0.402, 0.1908, 0.4459], ["N", "4e", 0.3942, 0.6253, 0.7605], ["Cl", "4e", 0.3253, 0.5332, 0.3536]], "relaxed_in": "r²SCAN+rVV10", "starting_structure": "a measured one from the Crystallography Open Database"}, "ground_state": {"method": "r²SCAN+rVV10", "program": "our DFT code", "energy_above_hull_meV_per_atom": 95, "magnetic_order": "none"}, "run_times": {"this_property": ["Our DFT code, r²SCAN+rVV10 single point with Bader charges (80 atoms, 60 k-points): 40 s on 16 vCPUs (AMD EPYC)."]}}